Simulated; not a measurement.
{"formula": "RhCu5", "space_group": "Cmmm", "property": "Bader charges", "method": {"name": "r²SCAN, with Bader's analysis of the density", "program": "our DFT code", "known_error": "In our tests on over 100 crystals, our DFT code's and VASP's mean charges of an element differed by 0.01 e in the median, and by about 0.3 e at most, in perchlorates, where our DFT code's match a calculation with all the electrons."}, "notes": ["A Bader charge is not an oxidation state: in a salt it's usually smaller, and in an alloy it also counts how the atoms share the space.", "Our own script averages the atoms' charges, and gives any maximum of the density on a bond between two like atoms of a non-metal or metalloid to those atoms.", "Electrons between the atoms, as in an electride, count as an atom's unless the density has a maximum there."], "structure": {"cell": {"a": 3.695, "b": 10.633, "c": 3.635}, "sites": [["Rh", "2a", 0, 0, 0], ["Cu", "2c", 0.5, 0, 0.5], ["Cu", "4i", 0, 0.3305, 0], ["Cu", "4j", 0, 0.1695, 0.5]], "relaxed_in": "r²SCAN", "starting_structure": "a calculated one from the Alexandria database"}, "values": {"mean_charges_e": {"Rh": -0.39, "Cu": 0.08}, "mean_basin_volumes_Å3": {"Rh": 15.5, "Cu": 11.2}}, "ground_state": {"method": "r²SCAN", "program": "our DFT code", "energy_above_hull_meV_per_atom": 14, "magnetic_order": "none"}, "run_times": {"this_property": ["Our DFT code, r²SCAN single point with Bader charges (6 atoms, 1,200 k-points): 22 s on 4 vCPUs (AMD EPYC)."]}}